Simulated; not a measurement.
{"fragment": "HCl", "formula": "HCl", "covered_by": "Ni*, 18 in the cell, or 15.6 a nm²", "face": "NiSi₂(111)", "about": "Part of a network of reactions for the thermal atomic layer deposition of NiSi2 on itself. The slab was cut from the crystal at rev-vdW-DF2's lattice (a = 5.437 Å), and is 10.9 Å thick, with its lowest 50% of atoms held and Si outermost. In rev-vdW-DF2 it had the lowest surface energy of 18 endings of 9 low-index faces that aren't polar, each in its smallest cell, at chemical potentials midway between those of the film's equilibria with its two neighbouring solids. In rev-vdW-DF2's tests of this slab with Cl, CO and an adatom, a finer k-mesh than the energies' moved an energy of adsorption by up to 0.02 eV (2.5%), a wider cell (where the site was the same) by 0.009 eV (1.1%), and more held layers by 0.01 eV (1.2%), where the percentages are of those energies' mean size.", "method": "Plane-wave PAW DFT in our DFT code. rev-vdW-DF2 made the structures and vibrations, from starts that learned potentials proposed, and r²SCAN+rVV10, optB88-vdW and RPBE are single points on those structures. optB88-vdW is close kin to rev-vdW-DF2, so their agreement shows little. RPBE has no dispersion, so it binds large fragments too weakly, to the slab and to each other. A star marks what is adsorbed. Energies are electronic, with no zero-point energy unless they say so. PET-MAD ran with D3 dispersion. The slab is Ni36Si72, with its lowest 54 atoms held, in a cell of 1.15 nm² by 27.5 Å, with a dipole correction. Its k-mesh is 2×2 shifted for structures and 3×3 shifted for energies, which are extrapolated from a Gaussian smearing of 0.2 eV. Each energy had a search for lower electronic states. rev-vdW-DF2's also tested for a magnet, and the other methods have spin only where it found one. But r²SCAN+rVV10, which favours magnets, was tried with spin on this layer in any case. In a bond or a structure the slab's atoms are marked (s) and the layer's (l), and z is from the slab's highest atom under the layer alone. Atoms count as bonded within 1.22 times the sum of their covalent radii plus 0.1 Å, and hollows of different stacking aren't told apart. Wavenumbers are with the slab held still, so by the reduced mass the stretch of a bond to one of its atoms is too low, by up to about half where that atom is much the lighter. The layer is held still too, so the stretch of a heavy atom's bond to one of its light atoms can be several times too low. The layer serves as the surface. Its atoms stay near their places in the lowest arrangement found in which all touch the slab, and none of the slab's moves by over about 1.8 Å. Each energy is taken against that layer alone. Whatever the equation names is added to the whole layer. Whether such a layer would form, or last at a process's temperature, isn't tested here.", "the_layer_alone_in_rev-vdW-DF2": {"copies_by_their_bonds": {"Ni to 3 Ni and 4 Si": 9, "Ni to 1 Ni and 3 Si": 9}, "contacts_of_bonding_length_between_copies": {"Ni–Ni": 27}, "it_rebuilds_the_face": "It moves atoms of the slab by up to about 1.4 Å."}, "known_errors": ["Against 9 binding energies of H, O and small molecules on Ru, Rh and Ir, derived from measurements, the mean absolute error was 0.33 eV (29% of the mean size) in rev-vdW-DF2, 0.49 (43%) in r²SCAN+rVV10, 0.33 (29%) in optB88-vdW and 0.29 (25%) in RPBE. In rev-vdW-DF2, all of them were too strong. RPBE's error is mostly that of NH₃ and two alkanes, which it binds too weakly or not at all. In rev-vdW-DF2, 7 differences between them of over 0.2 eV (0.61 on average) were 25% off, and 100% had the right sign. So rev-vdW-DF2 missed our pass mark (0.2 eV and 25%, with differences under 50% off and 85% right in sign). Trends between faces are barely tested. No measured case had a halogen, a precursor or a large ligand, or was on Mo or a compound.", "That check is of clean faces. Among spectators only two values were checked, water's binding among O on Ru and CO's barrier to burning among O on Rh (with 0.44 of a layer, against the measured 0.5), and the mean absolute error was 0.18 eV (20% of the mean size) in rev-vdW-DF2, 0.33 (37%) in r²SCAN+rVV10, 0.18 (21%) in optB88-vdW and 0.27 (30%) in RPBE. These are too few for a pass.", "A lower arrangement may exist. A fragment that is no step's reactant has seldom had such a start.", "Of 161 random states and tops on covered faces, a search twice as long from another seed found one lower by over 0.1 eV for 29 (18%), by 1.12 eV at most, and only a higher one for 25. It found one for 1 of the 2 that had none.", "In 14 random cases with no spin in the narrower cells, VASP's r²SCAN+rVV10 gave the saddles' heights over their two ends within 0.008 eV of this program's on average (1.0% of their mean size), and 0.04 eV at worst."], "search": "The learned potential PET-MAD relaxed 32 starts, and then 16 changes to the lowest. Another learned potential relaxed the lowest again, with more starts. DFT relaxed 2 of the proposed structures.", "reaction": "HCl(g) → HCl*", "its_energy_eV": {"covered": {"rev-vdW-DF2": -0.4, "r²SCAN+rVV10": -0.51, "optB88-vdW": -0.41, "RPBE": 0.0, "range": "0.51 eV, 155% of their mean size (0.11 eV without RPBE)", "signs": "too near zero to tell"}, "clean": {"rev-vdW-DF2": -0.2, "r²SCAN+rVV10": -0.2, "optB88-vdW": -0.23, "RPBE": 0.01}}, "rise_from_the_clean_face_eV": {"rev-vdW-DF2": -0.21, "r²SCAN+rVV10": -0.32, "optB88-vdW": -0.18, "RPBE": -0.01, "range": "0.31 eV, 172% of their mean size (0.14 eV without RPBE)", "signs": "too near zero to tell"}, "in_rev-vdW-DF2": {"bonded": "Cl to 1 Ni", "bonded_on_the_clean_face": "no bond to the slab", "bonds_to_the_slab_Å": {"Cl1–Ni(l)": [2.39]}, "own_bonds_Å": {"Cl1–H2": 1.3}, "bader_charge_e": 0.03, "bader_charges_e": {"Cl1": -0.27, "H2": 0.3}, "work_function_eV": {"the_layer_alone": 4.96, "with_it": 4.66}, "wavenumbers_cm-1": "31 41 110 130 362 2683", "structure_Å": "Cl1 0.00 0.00 2.99; H2 -0.02 -1.30 2.85; Ni(l) 0.00 0.43 0.64"}, "notes": ["HCl* is bound differently on the clean face (no bond to the slab), so the two faces' values are of unlike states."], "run_times": ["a search for a fragment's layers with the learned potential PET-MAD (135 atoms): 3,081 s on 16 vCPUs (AMD EPYC).", "anneals by molecular dynamics, and relaxations with a learned potential, and not DFT (126 atoms): 50 s on one shared H100.", "relaxations with a learned potential, and not DFT, 2 runs (126 to 128 atoms): 1 to 7 s each on one shared H100.", "rev-vdW-DF2 relaxation of a slab in our DFT code, 4 runs (126 to 128 atoms): 175 to 401 s each on 16 vCPUs (AMD EPYC, Intel Xeon).", "rev-vdW-DF2 single point on a slab in our DFT code, with a search for lower electronic states, 3 runs (126 to 128 atoms): 46 to 551 s each on 16 vCPUs (AMD EPYC, Intel Xeon).", "a search for a fragment's poses with the learned potential PET-MAD (128 atoms): 277 s on 16 vCPUs (AMD EPYC).", "r²SCAN+rVV10 single point on a slab in our DFT code, with a search for lower electronic states, 2 runs (126 to 128 atoms): 280 to 359 s each on 16 vCPUs (AMD EPYC).", "optB88-vdW single point on a slab in our DFT code, with a search for lower electronic states, 2 runs (126 to 128 atoms): 64 to 78 s each on 16 vCPUs (AMD EPYC).", "RPBE single point on a slab in our DFT code, with a search for lower electronic states, 2 runs (126 to 128 atoms): 58 to 69 s each on 16 vCPUs (AMD EPYC).", "r²SCAN+rVV10 single point on a slab in our DFT code, with a search for lower electronic states, 2 runs (126 to 128 atoms): 366 to 407 s each on 32 vCPUs (AMD EPYC).", "rev-vdW-DF2 force constants of an adsorbate by finite differences in our DFT code (128 atoms): 259 s on 16 vCPUs (AMD EPYC)."]}